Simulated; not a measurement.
{"formula": "C12H24S4", "space_group": "P2_1", "property": "Bader charges", "method": {"name": "r²SCAN+rVV10, with Bader's analysis of the density", "program": "our DFT code", "known_error": "In our tests on over 100 crystals, our DFT code's and VASP's mean charges of an element differed by 0.01 e in the median, and by about 0.3 e at most, in perchlorates, where our DFT code's match a calculation with all the electrons."}, "notes": ["Sites are numbered by element in the order of the structure's list, and are given only where an element's atoms differ by 0.05 e or more.", "A Bader charge is not an oxidation state: in a salt it's usually smaller, and in an alloy it also counts how the atoms share the space.", "Our own script averages the atoms' charges, and gives any maximum of the density on a bond between two like atoms of a non-metal or metalloid to those atoms.", "The remaining notes are on the crystal's structure and ground state.", "In a crystal of molecules, the gap in r²SCAN+rVV10 was typically 35 to 45% narrower than by G₀W₀ in our tests."], "values": {"mean_charges_e": {"C": -0.05, "H": 0.03, "S": -0.05}, "charges_of_unlike_sites_e": {"C1": -0.09, "C2": 0.04, "C3": -0.09, "C4": -0.09, "C5": 0.04, "C6": -0.1, "C7": -0.1, "C8": 0.04, "C9": -0.09, "C10": -0.09, "C11": 0.04, "C12": -0.1, "H1": 0.03, "H2": 0.06, "H3": 0.0, "H4": 0.04, "H5": 0.03, "H6": 0.05, "H7": 0.03, "H8": 0.01, "H9": 0.01, "H10": 0.05, "H11": 0.04, "H12": 0.05, "H13": 0.01, "H14": 0.05, "H15": 0.06, "H16": 0.01, "H17": 0.02, "H18": 0.04, "H19": 0.01, "H20": 0.05, "H21": 0.02, "H22": 0.05, "H23": 0.04, "H24": 0.04}, "mean_basin_volumes_Å3": {"C": 8.6, "H": 6.6, "S": 26.8}}, "structure": {"cell": {"a": 5.362, "b": 7.917, "c": 17.527, "beta": 96.63}, "sites": [["C", "2a", -0.0042, 0, 0.1895], ["C", "2a", 0.0384, 0.5124, 0.6189], ["C", "2a", 0.0321, 0.8062, 0.0808], ["C", "2a", 0.0599, 0.6638, 0.6729], ["C", "2a", 0.1719, 0.9354, 0.1338], ["C", "2a", 0.206, 0.0135, 0.4343], ["C", "2a", 0.2629, 0.6601, 0.4226], ["C", "2a", 0.3903, 0.4697, 0.1154], ["C", "2a", 0.387, 0.9186, 0.8271], ["C", "2a", 0.4568, 0.5393, 0.3109], ["C", "2a", 0.4586, 0.6858, 0.3673], ["C", "2a", 0.4601, 0.6163, 0.0662], ["H", "2a", -0.0351, 0.7034, 0.1146], ["H", "2a", 0.0159, 0.7812, 0.6414], ["H", "2a", 0.0563, 0.3959, 0.6527], ["H", "2a", 0.0657, 0.395, 0.7767], ["H", "2a", 0.0761, 0.6447, 0.3909], ["H", "2a", 0.1322, 0.3654, 0.9511], ["H", "2a", 0.1711, 0.5575, 0.8421], ["H", "2a", 0.1965, 0.5134, 0.5845], ["H", "2a", 0.2352, 0.0398, 0.0998], ["H", "2a", 0.2067, 0.1186, 0.4748], ["H", "2a", 0.2516, 0.6754, 0.7013], ["H", "2a", 0.2185, 0.9008, 0.8558], ["H", "2a", 0.2307, 0.5014, 0.1464], ["H", "2a", 0.2739, 0.53, 0.2765], ["H", "2a", 0.3032, 0.5449, 0.4563], ["H", "2a", 0.3326, 0.3606, 0.0791], ["H", "2a", 0.3375, 0.8787, 0.1664], ["H", "2a", 0.3652, 0.0324, 0.4015], ["H", "2a", 0.3559, 0.1989, 0.5998], ["H", "2a", 0.4105, 0.0731, 0.9737], ["H", "2a", 0.4222, 0.8034, 0.335], ["H", "2a", 0.4241, 0.7994, 0.7994], ["H", "2a", 0.443, 0.2127, 0.8971], ["H", "2a", 0.4941, 0.4199, 0.3416], ["S", "2a", 0.1524, 0.156, 0.2537], ["S", "2a", 0.2034, 0.7176, 0.0073], ["S", "2a", 0.2576, 0.8266, 0.4938], ["S", "2a", 0.302, 0.0741, 0.7522]], "relaxed_in": "r²SCAN+rVV10", "starting_structure": "a measured one from the Crystallography Open Database"}, "ground_state": {"method": "r²SCAN+rVV10", "program": "our DFT code", "energy_above_hull_meV_per_atom": 67, "magnetic_order": "none"}, "notes_on_the_results": {"notes": ["The remaining notes are on the crystal's structure and ground state.", "Its volume ends 7% smaller than in the measured structure from which it began. The calculation leaves out thermal and zero-point expansion."]}, "run_times": {"this_property": ["Our DFT code, r²SCAN+rVV10 single point with Bader charges (80 atoms, 56 k-points): 30 s on 16 vCPUs (AMD EPYC)."]}}